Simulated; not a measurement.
{"subject": "Diffusion of one Co adatom on Ru(0001) with Au in a quarter of its top layer", "series": ["Adatoms on Ru(0001) with Au in a quarter of its top layer, in which the adatom changes", "Co adatoms on Ru(0001), with a solute in a quarter of its top layer, in which the solute changes"], "substrate": "The cell has Au₄Ru₆₀ and one adatom, in 10.79 × 10.79 Å at 60°, and is 21.9 Å high. It was cut from the hcp crystal (a = 2.697 Å in r²SCAN+rVV10, and r²SCAN+rVV10's c/a of 1.577), with close-packed rows along x, and its lowest 32 atoms are held. The added element's arrangement is a chosen model, p(2×2), and wasn't compared with others, such as mixed, clustered or misfitted ones. The clean slab was relaxed in each semilocal method, also from one random shake, which found nothing lower by over 0.02 eV. No other reconstruction was tried, whatever the real face does.", "method": {"r²SCAN+rVV10": "Plane-wave PAW in the DFT code, with a cutoff of 510 eV (the middle of a smooth one), 3 × 3 k-points centred on Γ, Gaussian smearing of 0.15 eV extrapolated to zero, and a dipole correction. Spin is collinear, with a free moment. Each site and saddle is converged to 0.03 eV/Å on DFT's own forces, and each saddle's DFT curvature along its path is negative or nearly zero, unless a doubt says otherwise. Forces had an SCF tolerance of 1e-6 eV an atom, which is looser than the default. Each energy had the default, and the program's search for lower electronic states. In a magnetic slab that search keeps the order of the slab's moments.", "PBEsol": "Converged in the same way at its own lattice constant (-0.2%), with a cutoff of 420 eV. Its points began at r²SCAN+rVV10's, and it had no search of its own for other sites or paths.", "RPBE": "Converged in the same way at its own lattice constant (+1.4%), with a cutoff of 420 eV. Its points began at r²SCAN+rVV10's, and it had no search of its own for other sites or paths.", "search": "The learned potential PET-OMat-S v1.0.0, corrected to this case's 18 r²SCAN+rVV10 points, proposed the structures. From 9 unlike places it found 2 sites and traced 1 path between sites, and 5 exchanges with one surface atom, of which DFT followed the lowest if it came within about 0.6 eV of the hops. Every energy here is DFT's, but which sites a saddle joins, and the stability of each point in other directions, rest on that corrected potential. An exchange that DFT didn't follow can still end far below the adatom's lowest site.", "left_out": "The energies have no zero-point or thermal part, and no spin–orbit coupling. The cell is neutral, and the surface has no defects but those named."}, "known_errors": ["No measurement on a strained, capped, alloyed or partly covered metal was compared. Against 87 measured barriers on flat faces, mostly of metals, r²SCAN+rVV10's median error is 26% (0.08 eV), more often too high than too low, which misses our mark of 20%. Between cases that share an adatom or a substrate and differ by over 0.1 eV, it has the right order in 169 of 186 pairs, with a mean error of 47% of the mean difference. The measurements have errors too, and those of different laboratories sometimes differ severalfold. On the 67 that all three have, the median errors are 25% in r²SCAN+rVV10, 26% in PBEsol and 19% in RPBE.", "Against 26 measured adsorption energies of metal atoms, nearly all on metals, r²SCAN+rVV10's median error is 26% (0.53 eV; always guessing the measured median gives 15%), and it binds too strongly in 21. That misses our mark of 10%.", "A harder search from other starts, begun on another potential, was made for 24 random cases of this sort. It changed none of 31 barriers by over 0.03 eV, and 2 more had a value in only one of the searches. Rearranged structures are only met by chance, and it met one over 0.1 eV below the usual search's lowest in 1 of those cases. In one its lowest site was 1.6 eV (20%) higher.", "In 15 random cases on flat metals, two more layers with a finer k-mesh and more vacuum changed barriers by a mean of 0.01 eV (2% of their mean size) and at most 0.03 eV, and adsorption energies by a mean of 0.04 eV (1% or less of their mean size) and at most 0.14 eV. In 1 case the larger cell gave no barrier. In one more the two cells' lowest sites were unlike structures, 2.8 eV apart.", "In 11 random cases on flat metals, a wider cell changed barriers by a mean of 0.01 eV (3% of their mean size) and at most 0.07 eV, and adsorption energies by a mean of 0.04 eV (1% of their mean size) and at most 0.11 eV. In one more the two cells' lowest sites were unlike structures, 1.1 eV apart."], "meanings": "An adsorption energy is from the clean slab and the free atom, and is negative where the atom binds. A barrier for hopping is the highest saddle on the lowest route that was found from the adatom's lowest site to a copy of it, less that site's energy. A structure counts as rearranged, and not as a site, if an atom of the slab has left its place, or if the adatom lies over 2 Å below where it would touch the slab from above (by covalent radii).", "doubts": ["Some of these results are doubtful; see the notes after them."], "energies_eV": {"barrier for hopping, in the easiest direction": {"r²SCAN+rVV10": 0.547, "PBEsol": 0.989, "RPBE": 0.792}, "adsorption energy": {"r²SCAN+rVV10": -3.968, "PBEsol": -4.847, "RPBE": -3.558}}, "agreement_between_methods": ["The barrier for hopping spans 0.442 eV among these 3 methods, or 57% of their mean size.", "The adsorption energy spans 1.289 eV among these 3 methods, or 31% of their mean size.", "They agree on the sign of each energy that more than one of them gives."], "rates_per_second": {"about": "At 25, 100, 250 and 400 °C, for crossing one copy of that saddle from the site that its barrier counts from, by transition-state theory with no tunnelling or recrossing. Every method takes r²SCAN+rVV10's prefactors, which treat the adatom alone, on a held slab, as a quantum harmonic oscillator. The prefactors haven't been checked against measurements, and an error of 0.1 eV in a barrier changes a rate 49-fold at 25 °C and 5.6-fold at 400 °C.", "hopping, in the easiest direction": {"prefactor": "2.7e12, 2.7e12, 2.7e12, 2.7e12 (from vibrations of 3.4, 3.4 and 5.4 THz at the site, and 3.7 and 6.3 THz across the saddle)", "r²SCAN+rVV10": "1.5e3, 1.1e5, 1.5e7, 2.2e8", "PBEsol": "5.2e-5, 1.2e-1, 8.1e2, 1.1e5", "RPBE": "1.1e-1, 5.5e1, 6.4e4, 3.2e6", "fastest_over_slowest": "3.0e7, 9.3e5, 1.8e4, 2.0e3"}}, "routes_in_r²SCAN+rVV10": {"barrier for hopping, in the easiest direction": "Routes of this height span the whole plane. On the corrected potential one of them has 2 moves, of 3.1 and 3.1 Å, and advances by (2.7, 4.7) Å."}, "sites_and_saddles_in_r²SCAN+rVV10": {"lowest site": {"place": "an hcp hollow (above an atom of the second layer)", "nearest_neighbours_A": "3 Ru at 2.41", "height_over_the_clean_slab's_outermost_atom_A": 1.46, "most_displaced_atom_of_the_slab": "Ru, by 0.13 Å", "adatom's_Bader_charge_e": 0.27, "adatom's_Hirshfeld_moment_muB": 2.26, "cell's_moment_muB": 3.15, "change_in_the_work_function_eV": -0.44, "atoms_around_the_adatom_A": "Co 0.00 0.00 0.00; Ru 0.00 1.68 -1.73; Ru 1.45 -0.84 -1.73; Ru -1.45 -0.84 -1.73; Au 2.70 1.56 -1.43; Au -2.70 1.56 -1.43; Au 0.00 -3.12 -1.43; Ru 0.00 0.00 -3.82"}, "saddle of the hop": {"energy_over_the_lowest_site_eV": 0.547, "place": "0.4 Å from a bridge", "nearest_neighbours_A": "1 Ru at 2.32, 1 Au at 2.53", "height_over_the_clean_slab's_outermost_atom_A": 1.77, "most_displaced_atom_of_the_slab": "Au, by 0.08 Å", "adatom's_Bader_charge_e": 0.35, "adatom's_Hirshfeld_moment_muB": 2.24, "cell's_moment_muB": 3.89, "change_in_the_work_function_eV": -0.57, "adatom's_rough_share_of_the_motion_along_the_path": 0.97, "atoms_around_the_adatom_A": "Co 0.00 0.00 0.00; Ru -0.47 0.83 -2.12; Au 0.93 -1.58 -1.74; Ru -1.78 -1.51 -2.04; Ru 2.21 0.81 -2.03; Ru -3.16 0.83 -2.05; Ru 0.90 3.15 -2.06; Au -1.80 3.15 -1.76"}, "other site 1": {"energy_over_the_lowest_site_eV": 0.129, "place": "an fcc hollow (above no atom of the second layer)", "nearest_neighbours_A": "3 Ru at 2.47", "height_over_the_clean_slab's_outermost_atom_A": 1.61, "most_displaced_atom_of_the_slab": "Ru, by 0.05 Å", "adatom's_Bader_charge_e": 0.28, "adatom's_Hirshfeld_moment_muB": 2.2, "cell's_moment_muB": 3.02, "change_in_the_work_function_eV": -0.48, "atoms_around_the_adatom_A": "Co 0.00 0.00 0.00; Ru 1.39 0.80 -1.88; Ru 0.00 -1.60 -1.88; Ru -1.39 0.80 -1.88; Au 2.70 -1.56 -1.57; Au 0.00 3.12 -1.57; Au -2.70 -1.56 -1.57"}}, "clean_surface": {"work_function_eV": {"r²SCAN+rVV10": 5.2, "PBEsol": 5.24, "RPBE": 4.93}, "top_layer's_d_band_centre_from_the_Fermi_level_eV": {"r²SCAN+rVV10": {"Au": -4.36, "Ru": -1.57}}, "largest_Hirshfeld_moment_of_an_atom_muB": {"r²SCAN+rVV10": 0.24, "PBEsol": 0.0, "RPBE": 0.0}}, "free_atom": {"moment_muB": {"r²SCAN+rVV10": 3.0, "PBEsol": 3.0, "RPBE": 3.0}}, "notes_on_the_results": {"doubts": ["The clean slab is magnetic in r²SCAN+rVV10 (up to 0.24 μB on an atom), but not in PBEsol and RPBE. That magnetism may be an error of the functional, which its values then carry."]}, "run_times": ["r²SCAN+rVV10 relaxation of a bulk metal in the DFT code (2 atoms): 12 s on 8 vCPUs (AMD EPYC).", "r²SCAN+rVV10 relaxation of a clean slab (64 atoms): 1,665 s on 16 vCPUs (AMD EPYC).", "search for sites and paths on the learned potential PET-OMat-S v1.0.0 (65 atoms): 179 s on 8 vCPUs (AMD EPYC).", "r²SCAN+rVV10 single points that steer the search in the DFT code, 5 runs (65 atoms): 22 to 35 s each on one H100.", "search for sites and paths on the learned potential PET-OMat-S v1.0.0, corrected to the DFT points so far, 2 runs (65 atoms): 100 to 155 s each on 8 vCPUs (AMD EPYC, Intel Xeon).", "r²SCAN+rVV10 points that settle a minimum, and its search for lower states, in the DFT code, 2 runs (65 atoms): 52 to 61 s each on one H100.", "r²SCAN+rVV10 points that settle a saddle, and its search for lower states, in the DFT code (65 atoms): 90 s on one H100.", "r²SCAN+rVV10 single point of a clean slab, with the search for lower states, in the DFT code (64 atoms): 107 s on one H100.", "r²SCAN+rVV10 states of a free atom in the DFT code (1 atoms): 152 s on 8 vCPUs (AMD EPYC).", "r²SCAN+rVV10 single points for the adatom's vibrations in the DFT code, 2 runs (65 atoms): 48 to 64 s each on one H100.", "PBEsol relaxation of a bulk metal in the DFT code (2 atoms): 8 s on 8 vCPUs (AMD EPYC).", "PBEsol relaxation of a clean slab, 2 runs (64 atoms): 29 to 307 s each on 16 vCPUs (AMD EPYC).", "PBEsol single point of a clean slab, with the search for lower states, in the DFT code (64 atoms): 246 s on 16 vCPUs (Intel Xeon).", "PBEsol states of a free atom in the DFT code (1 atoms): 26 s on 8 vCPUs (AMD EPYC).", "PBEsol points that settle a minimum, and its search for lower states, in the DFT code, 2 runs (65 atoms): 29 to 31 s each on one H100.", "PBEsol points that settle a saddle, and its search for lower states, in the DFT code (65 atoms): 45 s on one H100.", "RPBE relaxation of a bulk metal in the DFT code (2 atoms): 8 s on 8 vCPUs (AMD EPYC).", "RPBE relaxation of a clean slab, 2 runs (64 atoms): 36 to 311 s each on 16 vCPUs (AMD EPYC).", "RPBE single point of a clean slab, with the search for lower states, in the DFT code (64 atoms): 214 s on 16 vCPUs (AMD EPYC).", "RPBE states of a free atom in the DFT code (1 atoms): 30 s on 8 vCPUs (AMD EPYC).", "RPBE points that settle a minimum, and its search for lower states, in the DFT code, 2 runs (65 atoms): 35 to 37 s each on one H100.", "RPBE points that settle a saddle, and its search for lower states, in the DFT code (65 atoms): 43 s on one H100."]}